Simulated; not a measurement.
{"formula": "InN", "space_group": "P6_3mc", "property": "a dopant's or impurity's charge states, levels and formation energy", "of": {"defect": "O on N's site"}, "series": ["Guests on N's site in InN (P6_3mc)", "O on N's site in different crystals"], "results": {"r²SCAN": {"method": {"name": "r²SCAN supercell at one k-point, searched from several starting structures in PBEsol, corrected for its size, and set against HSE06's band edges, with the energies of the states that are stable or nearly so from a larger supercell of 140 atoms at four k-points", "program": "VASP 6.6.1 for the supercells and the alignment of the band edges, and our DFT code for the host's permittivities, gap in HSE06 and competing phases, with our own scripts for the search, the relaxations and the size correction", "known_error": "As it's run here, 16 levels of single donors were 0.12 eV from measured ones on average, or 39% of their mean depth. It gave no value for 4 more, which may be the harder ones. For impurities of all sorts it missed our pass mark in Ge, since it lacked over a fifth of the levels and it often mistook the change from one guest to another: 29 levels were 24% of the gap off on average, and mostly too high. The tests of the method as it's run here weren't blind: the calculation, and our rules for which values count, were refined after results on those cases had been seen, though nothing was fitted to them. With earlier builds and no larger supercell, a blind test missed our pass mark on 20 donors, whose depths were 0.15 eV from measured ones on average (75% of the mean depth). Formation energies were checked only for 8 interstitial 3d metals in Si, and were 0.43 eV (16%) from measured ones on average, and mostly too low.", "formation_energies": "They are VASP's, all lowered by 0.05 eV, which is our DFT code's difference from it on single points at a charge of +1, each with its own elements. That is because VASP's PAW files here are lighter."}, "values": {"host_band_gap_in_HSE06_eV": 0.68, "stable_charges": [1, 0], "further_charges_may_be_stable": true, "transition_levels": [{"charges": "+1/0", "rests_on": "a hydrogen-like model with r²SCAN's band mass", "above_valence_band_eV": 0.67, "below_conduction_band_eV": 0.01, "kind": "shallow donor"}], "formation_energy_with_fermi_level_at_valence_band_top_eV": {"+1": -1.34, "0": -0.67}, "formation_energy_with_fermi_level_in_mid_gap_eV": -1.0, "growth_for_these_energies": {"chemical_potentials_from_elements_at_0_K_eV": {"O": -3.1, "N": -0.2}, "in_equilibrium_with": ["elemental In", "solid InO from Alexandria"]}}, "bader_charges": {"method": "Bader's partition of r²SCAN's density in our DFT code, on VASP's structures and spins, in units of e. They are usually much smaller than formal charges.", "by_the_cell's_charge": {"+1": {"guest": -1.31, "atom_that_it_replaces": -1.55, "nearest_neighbours": [{"element": "In", "count": 4, "mean_charge": 1.59, "in_the_perfect_crystal": 1.55}]}}}, "second_code": {"method": "Our DFT code repeated the stable states in r²SCAN as single points on VASP's structures and spins, with its own PAW files and its own energies of the elements. It then searched each for a lower electronic state, with the spin free and the atoms held. The structures, the band edges, any change in a larger supercell and any hydrogen-like estimate are taken from the first calculation, so those aren't checked.", "formation_energy_from_the_elements_in_mid_gap": {"VASP_eV": -3.85, "dft_eV": -3.91, "difference_as_percent": -1.3}, "search_by_charge": {"+1": "It found no state more than 0.05 eV lower."}}}, "HSE06": {"method": {"name": "HSE06 supercell at one k-point, with the atoms relaxed from where r²SCAN left them after a search in PBEsol, and corrected for its size, with r²SCAN's changes of energy in a larger supercell of 140 atoms at four k-points", "program": "Our DFT code, after the semilocal runs in VASP 6.6.1, with our own scripts for the search, the relaxations and the size correction", "known_error": "As it's run here, 19 levels of single donors were 0.10 eV from measured ones on average, or 32% of their mean depth. It gave no value for 1 more, which may be the harder ones. For impurities of all sorts it missed our pass mark in Ge, since it lacked over a fifth of the levels and it often mistook the change from one guest to another: 30 levels were 24% of the gap off on average, and mostly too high. The tests of the method as it's run here weren't blind: the calculation, and our rules for which values count, were refined after results on those cases had been seen, though nothing was fitted to them. With an earlier build of VASP, no larger supercell and the atoms held, a blind test missed our pass mark on 20 donors, whose depths were 0.13 eV from measured ones on average (59% of the mean depth)."}, "values": {"host_band_gap_eV": 0.68, "stable_charges": [1, 0], "further_charges_may_be_stable": true, "transition_levels": [{"charges": "+1/0", "rests_on": "a hydrogen-like model with r²SCAN's band mass", "above_valence_band_eV": 0.68, "below_conduction_band_eV": 0.0, "kind": "shallow donor"}]}}, "DD-RSH-CAM": {"method": {"name": "DD-RSH-CAM supercell at one k-point, with the atoms relaxed from where r²SCAN left them after a search in PBEsol, and corrected for its size, with r²SCAN's changes of energy in a larger supercell of 140 atoms at four k-points", "program": "Our DFT code, after the semilocal runs in VASP 6.6.1, with our own scripts for the search, the relaxations and the size correction", "known_error": "As it's run here, 20 levels of single donors were 0.15 eV from measured ones on average, or 50% of their mean depth, and mostly too deep. For impurities of all sorts it missed our pass mark in Ge, since it lacked over a fifth of the levels and it often mistook the change from one guest to another: 30 levels were 23% of the gap off on average, and mostly too high. The tests of the method as it's run here weren't blind: the calculation, and our rules for which values count, were refined after results on those cases had been seen, though nothing was fitted to them. With an earlier build of VASP, no larger supercell and the atoms held, a blind test missed our pass mark on 17 donors, whose depths were 0.19 eV from measured ones on average (79% of the mean depth)."}, "values": {"host_band_gap_eV": 0.68, "stable_charges": [1, 0], "further_charges_may_be_stable": true, "transition_levels": [{"charges": "+1/0", "rests_on": "a hydrogen-like model with r²SCAN's band mass", "above_valence_band_eV": 0.68, "below_conduction_band_eV": 0.0, "kind": "shallow donor"}]}}}, "agreement": "The functionals r²SCAN, HSE06 and DD-RSH-CAM agree that this defect can turn positive (a donor level), and that it is stable at a charge of +1 and 0. A level counts here however deep it is, and needn't dope the crystal. Further charges may be stable in each. The one level that can be compared is (+1/0): r²SCAN, HSE06 and DD-RSH-CAM make it shallow by the same hydrogen-like model, and differ by 1% of the gap. These results aren't independent: the hybrids start from r²SCAN's structures and spins, or from each other's, and try no other charge, and r²SCAN takes HSE06's band edges.", "formation_energy_from_the_elements_in_mid_gap": {"about": "The guest comes from its element at 0 K, and any atom that it replaces returns to its own, so no compound limits their chemical potentials. The Fermi level is in the middle of HSE06's gap, and each method has its own lowest charge there. The elements have r²SCAN's structures and magnetic orders in each method, but for weak moments and moves worth under 0.05 eV, and any change that r²SCAN found in a larger supercell is added in each. Unless it's noted otherwise, the r²SCAN and rev-vdW-DF2 values are VASP's, shifted by our DFT code's difference from it on single points in r²SCAN. The HSE06 value comes from the same code and supercells as its levels, with no dispersion forces. The rev-vdW-DF2 value comes from single points in VASP on r²SCAN's structures and spins, at each charge within 0.5 eV of the lowest in r²SCAN. HSE06's and rev-vdW-DF2's formation energies haven't been checked against measurements.", "r²SCAN": {"program": "VASP, shifted towards our DFT code", "charge": 1, "energy_eV": -3.91}, "HSE06": {"program": "our DFT code", "charge": 1, "energy_eV": -3.83, "by_charge_with_fermi_level_at_valence_band_top_eV": {"+1": -4.17}}, "rev-vdW-DF2": {"program": "VASP, shifted towards our DFT code", "charge": 1, "energy_eV": -3.82}, "agreement": {"on_the_sign": "they agree", "spread_eV": 0.09, "spread_as_percent_of_the_mean_size": 2}}, "explaining_quantities": {"about": "These are for the first supercell, and the charges that came out stable, except those whose energy is only an estimate. Each functional relaxes from the last one's structure, and stops once it's predicted to gain under 8 meV more (16 in r²SCAN, after its first step), so distances may be a few hundredths of an Å off its own minimum, or still the last one's. One k-point can split bonds that should be equal, by as much as 6% for a soft centre in a narrow gap, and so a splitting of that size doesn't show a real distortion. A guest's move off its site may be false too. Orbitals are Kohn–Sham ones at the supercell's one k-point, which misses the band edges, and count from that functional's own valence-band top with no correction for the cell's charge, so they aren't transition levels. The nearest atoms needn't all be bonded.", "host_band_edges_on_r²SCAN's_structure_with_the_mean_potentials_aligned": {"r²SCAN": {"valence_band_top_eV": 0.0, "conduction_band_bottom_eV": 0.08}, "HSE06": {"valence_band_top_eV": -0.49, "conduction_band_bottom_eV": 0.19}}, "host_static_permittivity_in_HSE06_principal_values": [12.0, 12.0, 13.5], "r²SCAN": {"moments_and_shares": "within VASP's atomic spheres", "nearest_atoms_of_the_replaced_atom_Å": {"In": [2.16, 2.16, 2.16, 2.17]}, "by_charge": {"+1": {"nearest_atoms_Å": {"In": [2.23, 2.23, 2.24, 2.24]}, "guest_off_its_site_Å": 0.01, "largest_move_of_a_host_atom_Å": 0.08, "the_cell's_moment_μB": 0, "highest_filled_orbital": {"eV": -0.17, "percent_on_the_guest": 0}, "lowest_empty_orbital": {"eV": 1.26, "percent_on_the_guest": 2}}}}, "HSE06": {"moments_and_shares": "Hirshfeld's and Voronoi's, in our DFT code", "nearest_atoms_of_the_replaced_atom_Å": {"In": [2.16, 2.16, 2.16, 2.17]}, "by_charge": {"+1": {"no_atom_moved_in_this_functional": true, "nearest_atoms_Å": {"In": [2.23, 2.23, 2.24, 2.24]}, "guest_off_its_site_Å": 0.01, "largest_move_of_a_host_atom_Å": 0.08, "the_cell's_moment_μB": 0, "highest_filled_orbital": {"eV": -0.22, "percent_on_the_guest": 0}, "lowest_empty_orbital": {"eV": 1.87, "percent_on_the_guest": 2}}}}, "DD-RSH-CAM": {"moments_and_shares": "Hirshfeld's and Voronoi's, in our DFT code", "nearest_atoms_of_the_replaced_atom_Å": {"In": [2.16, 2.16, 2.16, 2.17]}, "by_charge": {"+1": {"no_atom_moved_in_this_functional": true, "nearest_atoms_Å": {"In": [2.23, 2.23, 2.24, 2.24]}, "guest_off_its_site_Å": 0.01, "largest_move_of_a_host_atom_Å": 0.08, "the_cell's_moment_μB": 0, "highest_filled_orbital": {"eV": -0.24, "percent_on_the_guest": 0}, "lowest_empty_orbital": {"eV": 2.04, "percent_on_the_guest": 2}}}}}, "structure": {"host": {"relaxed_in": "r²SCAN", "relaxed_by": "our DFT code", "cell": {"a": 3.547, "c": 5.722}, "sites": [["In", "2b", "1/3", "2/3", 0], ["N", "2b", "1/3", "2/3", 0.3794]], "starting_structure": "a measured one from the Crystallography Open Database"}, "defect_in_r²SCAN": {"supercell_vectors_Å": [[10.642, 0.0, 0.0], [5.321, 9.217, 0.0], [0.0, 0.0, 11.444]], "the_16_nearest_atoms_from_the_guest_by_charge_Å": {"+1": [["In", 0.0, 2.12, 0.71], ["In", 1.83, -1.06, 0.71], ["In", -1.84, -1.06, 0.72], ["In", 0.01, 0.0, -2.24], ["N", -1.77, -1.02, -2.83], ["N", 0.0, 2.05, -2.83], ["N", 1.78, -1.02, -2.83], ["N", -1.76, -1.01, 2.86], ["N", 1.77, -1.01, 2.86], ["N", 0.0, 2.04, 2.86], ["N", 3.54, 0.01, 0.0], ["N", 1.78, 3.06, 0.0], ["N", -3.54, 0.01, 0.0], ["N", -1.76, -3.07, 0.0], ["N", -1.78, 3.06, 0.0], ["N", 1.76, -3.07, 0.0]]}}}, "notes": {"on all the methods": ["Charges from +1 to −1 were calculated, in a supercell of 72 atoms whose images lie 10.6 Å apart. There, at one mean-value k-point, away from Γ, VASP relaxed 15 defect structures with PBEsol, and then, with r²SCAN, the best at each charge that the defect held. A relaxation stops, often at its first step in the second functional, once it is predicted to gain under 4 meV more in the first or 8 meV in the second (16 after its first step), and that gain is counted. One that runs out of steps may have up to 50 meV left. The size correction (after Kumagai and Oba) uses a static permittivity of 12.0 to 13.5 by axis, from our DFT code's perturbation theory with HSE06. That permittivity may not be converged. Of the structures in PBEsol, 4 began from random distortions, at a charge of +1. Where PBEsol left other forms near the best there, the lowest few were relaxed in r²SCAN too. That stage found no clearly lower state that is counted.", "At a charge of +1, it has 4 In at 2.24 Å, where N had 4 In at 2.16 Å.", "At a charge of −1 the extra electrons spread widely from each of the search's usual starting structures that settled in PBEsol, whose conduction band lies too low. So four distorted starting structures were relaxed again at a k-point where that band lies 1.12 eV higher. None gave a settled structure with those electrons localised in the gap. A DX centre isn't ruled out.", "With so narrow a gap in r²SCAN the bands are far from parabolic, so the band mass is rough, and so is a shallow level's depth.", "Only the nearest neighbours are listed, so longer bonds may be left out.", "Every value leaves out spin–orbit coupling.", "The host was relaxed with its symmetry kept. On a coarser k-mesh that both codes took, VASP's gap with the supercell's PAW files differs from our DFT code's in HSE06 by −0.010 eV (−1.4%), and in DD-RSH-CAM by +0.002 eV (+0.3%).", "DD-RSH-CAM's share of exact exchange comes from the electronic permittivity in HSE06, since r²SCAN nearly closes the gap, and wasn't made self-consistent. Fitted to the screening in the random-phase approximation on r²SCAN's bands, its inverse range is 1.35 Å⁻¹.", "The search can still miss a lower structure. In 91 settled defects of a random sample, twelve further random starting structures at each charge that they held lowered the least energy at some Fermi level by over 0.1 eV in 11, in r²SCAN's first supercell. The median of those falls was 0.4 eV (17% of the gap), and the largest 1.9 eV. Counting unstable charges too, 27 of 424 states fell by over 0.1 eV. This record's values include no such further random structures.", "To scale any error here, 0.1 eV is 15% of this crystal's gap in HSE06. The tests and other runs of ours that the methods' notes cite mostly used earlier builds of the programs."], "on r²SCAN": ["Its formation energy is below zero at every Fermi level, so either the crystal takes up this defect in bulk, or a competing phase that would limit it isn't listed.", "Aligned by the mean electrostatic potential, HSE06's valence-band top lies 0.49 eV below r²SCAN's, and its conduction-band bottom 0.11 eV above r²SCAN's, whose gap is 0.08 eV with the supercell's settings. Unless it is said below, a deep level stays put while those edges move, so its depth changes by that edge's shift.", "With r²SCAN, VASP also relaxed the states that are stable or nearly so in a larger supercell, of 140 atoms whose images lie 13.6 Å apart, and corrected them likewise. That changed their energies by 0.00 eV at +1. In that cell they and the perfect crystal were last relaxed with four k-points in place of one, which by itself changed their energies by up to 0.01 eV. The results include those changes, while the structures are the first cell's. Any other charge takes the change of the nearest one that was repeated. Counting from the valence-band top, the first cell alone gave (+1/0) shallow, under 0.01 eV from the conduction-band bottom by a hydrogen-like model.", "The level (+1/0) is shallow: no deeper state of its electron was found by a search that began in PBEsol, and a hydrogen-like model with a calculated band mass of 0.062 free-electron masses binds it by under 0.01 eV.", "By these energies the crystal can't form from N₂ at 1000 K and 1 bar (−1.03 eV for N), so the growth that needs the least of that gas is taken, whether or not it is the best.", "The chemical potentials rest on energies at 0 K in r²SCAN, by our DFT code, of the elements, the host and any competing phases, each relaxed within its symmetry and searched for lower magnetic states in small cells. Those phases were picked from lists of known and predicted crystals by earlier calculations and learned potentials' estimates, so one may have been missed. Unmeasured cells that seem to be only the host with a little of the guest weren't counted.", "The potentials depend on a compound of which our lists have no measured structure. If it isn't really so stable, the defect would usually cost less."], "on HSE06": ["Our DFT code then relaxed the perfect cell and two of the defect's structures in HSE06, on the same lattice. The perfect cell's atoms hardly moved. The valence-band top and the gap of 0.68 eV are HSE06's by our DFT code for the crystal's own cell, whose atoms were relaxed likewise, but on a k-mesh and with its symmetry kept. That hardly changed the gap.", "At each structure's end our DFT code searched for a lower electronic state, with the net spin free. The atoms were held in that search, so it can miss a state that is lower only once they have moved. For the states that count it found none more than 0.03 eV lower.", "With r²SCAN, VASP also relaxed the states that are stable or nearly so in a larger supercell, of 140 atoms whose images lie 13.6 Å apart, and corrected them likewise. That changed their energies by 0.00 eV at +1. In that cell they and the perfect crystal were last relaxed with four k-points in place of one, which by itself changed their energies by up to 0.01 eV. HSE06 wasn't run in that cell, and its energies at those charges are given the same changes. Any other charge takes the change of the nearest one that was repeated.", "As the Fermi level rises through the gap, the defect's charge goes from +1 to 0. (+1/0) is shallow: no deeper state of its electron was found, and a hydrogen-like model with a calculated band mass of 0.062 free-electron masses binds it by under 0.01 eV. No negative state was found to be stable in the gap.", "Counting from the valence-band top, the study from r²SCAN's energies, in the same gap, has (+1/0) shallow, under 0.01 eV from the conduction-band bottom by a hydrogen-like model.", "In HSE06 some of the charge is in a band at a charge of 0, so that state is left out.", "The defect's own relaxation in HSE06 gained 0.00 eV at +1.", "These further numbers aren't settled. A state at a charge of 0 isn't counted, since some of the charge is in a band. If it is counted, then by HSE06's own states, at +1 and 0, (+1/0) lies 0.96 eV inside the conduction band. The energy of so spread an electron depends on the cell. At its one k-point, the perfect crystal's lowest empty level lies 1.30 eV above the conduction-band bottom, and the electron gains up to 0.12 eV by exchange with itself.", "A shallow level's depth isn't the hybrid's own, since the model takes the mass and permittivity that the study in r²SCAN used."], "on DD-RSH-CAM": ["Our DFT code then relaxed the perfect cell and two of the defect's structures in DD-RSH-CAM, on the same lattice. The perfect cell's atoms hardly moved. The valence-band top and the gap of 0.68 eV are DD-RSH-CAM's by our DFT code for the crystal's own cell, whose atoms were relaxed likewise, but on a k-mesh and with its symmetry kept. That hardly changed the gap. DD-RSH-CAM's share of exact exchange falls from 100% at short range to 14% at long range, which is the inverse of the crystal's electronic permittivity, and is half way between at 0.4 Å.", "At each structure's end our DFT code searched for a lower electronic state, with the net spin free. The atoms were held in that search, so it can miss a state that is lower only once they have moved. For the states that count it found none more than 0.03 eV lower.", "With r²SCAN, VASP also relaxed the states that are stable or nearly so in a larger supercell, of 140 atoms whose images lie 13.6 Å apart, and corrected them likewise. That changed their energies by 0.00 eV at +1. In that cell they and the perfect crystal were last relaxed with four k-points in place of one, which by itself changed their energies by up to 0.01 eV. DD-RSH-CAM wasn't run in that cell, and its energies at those charges are given the same changes. Any other charge takes the change of the nearest one that was repeated.", "As the Fermi level rises through the gap, the defect's charge goes from +1 to 0. (+1/0) is shallow: no deeper state of its electron was found, and a hydrogen-like model with a calculated band mass of 0.062 free-electron masses binds it by under 0.01 eV. No negative state was found to be stable in the gap.", "Counting from the valence-band top, the study from r²SCAN's energies, in HSE06's gap of 0.7 eV, has (+1/0) shallow, under 0.01 eV from the conduction-band bottom by a hydrogen-like model.", "In DD-RSH-CAM some of the charge is in a band at a charge of 0, so that state is left out.", "The defect's own relaxation in DD-RSH-CAM gained 0.00 eV at +1.", "These further numbers aren't settled. A state at a charge of 0 isn't counted, since some of the charge is in a band. If it is counted, then by DD-RSH-CAM's own states, at +1 and 0, (+1/0) lies 1.00 eV inside the conduction band. The energy of so spread an electron depends on the cell. At its one k-point, the perfect crystal's lowest empty level lies 1.47 eV above the conduction-band bottom, and the electron gains up to 0.24 eV by exchange with itself.", "A shallow level's depth isn't the hybrid's own, since the model takes the mass and permittivity that the study in r²SCAN used."]}, "run_times": ["HSE06 single point, with a search for lower states, in our DFT code (72 atoms): 453 s on 8 vCPUs (AMD EPYC).", "HSE06 relaxation, with a search for lower states, in our DFT code, 3 runs (72 atoms): 243 to 681 s each on 8 vCPUs (AMD EPYC, Intel Xeon).", "HSE06 band edges of the host in our DFT code (4 atoms): 27 s on 16 vCPUs (Intel Xeon).", "HSE06 relaxation of the host's own cell in our DFT code (4 atoms): 11 s on 8 vCPUs (AMD EPYC).", "DD-RSH-CAM single point, with a search for lower states, in our DFT code (72 atoms): 456 s on 8 vCPUs (AMD EPYC).", "DD-RSH-CAM relaxation, with a search for lower states, in our DFT code, 3 runs (72 atoms): 334 to 1,650 s each on 8 vCPUs (Intel Xeon).", "DD-RSH-CAM band edges of the host in our DFT code, 2 runs (4 atoms): 9 to 32 s each on 16 vCPUs (AMD EPYC, Intel Xeon).", "DD-RSH-CAM relaxation of the host's own cell in our DFT code (4 atoms): 12 s on 8 vCPUs (AMD EPYC).", "HSE06 single point of a reference in our DFT code, 2 runs (2 atoms): 6 to 10 s each on 8 vCPUs (AMD EPYC).", "r²SCAN single point, with a search for lower states, in our DFT code, 2 runs (72 atoms): 40 to 60 s each on 8 vCPUs (AMD EPYC).", "r²SCAN single point of a reference in our DFT code, 2 runs (2 atoms): 3 to 9 s each on 8 vCPUs (AMD EPYC)."]}